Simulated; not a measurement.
{"formula": "Mg14MnTiO16", "space_group": "Pmmm", "property": "refractive index and optical absorption", "method": {"name": "r²SCAN+U by independent particles, moved to HSE06's gap, without excitons, local fields, phonons or spin–orbit coupling", "program": "dft", "known_error": "We have no test on magnets, and in our tests on 54 other crystals with direct gaps over 1.2 eV, it missed the refractive index measured below the gap by 3% on average."}, "notes": ["In a magnet one shift for all transitions is crude, and those within an ion's own shell, which colour many such crystals, are missing.", "HSE06 can hold up moments and open a false gap in a compound that is really a metal, as many with one d electron or a mixed valence are.", "The onsets share the error of HSE06's gap. In our tests on 44 magnetic insulators of 3d metals, HSE06 missed the measured gap, mostly an edge of absorption, by 0.7 eV on average, and was usually too wide.", "The remaining notes are on the crystal's structure and ground state.", "In our tests on oxides, the gap in r²SCAN with a U missed measured ones by 0.5 eV on average, and was about as often too wide as too narrow.", "r²SCAN+U can choose the wrong magnetic order, or give one to a crystal that really has none."], "caution": "Some of these results are doubtful; see the notes after them.", "values": {"refractive_index_at_long_wavelengths": 1.79, "electronic_permittivity": 3.2, "refractive_index_at_589_nm": 1.83, "refractive_index_at_589_nm_by_polarisation": {"along a": 1.82, "along b": 1.87, "along c": 1.79}, "birefringence_at_long_wavelengths": 0.036, "birefringence_at_589_nm": 0.077, "abbe_number": null, "onset_of_direct_absorption_at_1_per_μm_eV": 2.79, "onset_above_band_gap_eV": 1.17, "onset_of_direct_absorption_at_10_per_μm_eV": 2.83, "direct_absorption_at_589_nm_per_μm": 0.017, "efficiency_of_an_ideal_solar_cell_0.5_μm_thick_by_direct_absorption_percent": 2.3}, "structure": {"cell": {"a": 4.236, "b": 8.473, "c": 8.514}, "sites": [["Mg", "1a", 0, 0, 0], ["Mg", "1e", 0, 0.5, 0], ["Mg", "2o", 0.5, 0.2502, 0], ["Mg", "2p", 0.5, 0.2476, 0.5], ["Mg", "2s", 0.5, 0, 0.2469], ["Mg", "2t", 0.5, 0.5, 0.2473], ["Mg", "4u", 0, 0.2509, 0.2471], ["Mn", "1c", 0, 0, 0.5], ["Ti", "1g", 0, 0.5, 0.5], ["O", "1b", 0.5, 0, 0], ["O", "1d", 0.5, 0, 0.5], ["O", "1f", 0.5, 0.5, 0], ["O", "1h", 0.5, 0.5, 0.5], ["O", "2m", 0, 0.2493, 0], ["O", "2n", 0, 0.2511, 0.5], ["O", "2q", 0, 0, 0.2418], ["O", "2r", 0, 0.5, 0.2387], ["O", "4v", 0.5, 0.2497, 0.2511]], "relaxed_in": "r²SCAN+U (U = 1.7 eV on Mn and 1.4 eV on Ti)", "starting_structure": "a calculated one from the Materials Project"}, "ground_state": {"method": "r²SCAN+U", "program": "dft", "energy_above_hull_meV_per_atom": 63, "magnetic_order": "antiferromagnetic"}, "notes_on_the_results": {"notes": ["Every transition is moved up by 0.33 eV, which makes the least direct gap 1.71 eV, as in HSE06. The band gap in HSE06 is 1.62 eV, and without phonons nothing is absorbed between the two. The calculated cell, of 64 atoms, is nearly 32 copies of a smaller one, whose bands it folds together, so the least direct gap here may be an indirect gap of that smaller cell.", "The transition across r²SCAN+U's least direct gap is forbidden or nearly so: its Kane energy 2|p|²/m is under 0.01 eV. No transition at that point up to 3.0 eV higher has a mean Kane energy of 1 eV.", "Direct absorption that is under 1 per μm, but can still matter in a thick piece, begins at the least direct gap of 1.71 eV.", "Some polarisation reaches 1 per μm at 2.78 eV, but from 3.05 to 4.11 eV none does, and only at 5.03 eV do they all. By axis, it is first reached at 4.12 eV along a, 2.78 eV along b and 4.89 eV along c. In between, the strongest absorption falls back to 0.07 per μm, at 3.26 eV.", "Up to 9 eV, the mean ε₂, smoothed by 0.1 eV, has peaks of 0.74 at 2.9 eV and 0.50 at 4.3 eV.", "Light of 589 nm lies above the direct gap, so the index there is the real part of a complex one, which we haven't tested and which can change fast with the wavelength. The mean index rises by 0.0544 from 656 to 486 nm, for an Abbe number of 15.2, which doesn't count, since the crystal absorbs at or near those wavelengths.", "Sunlight (AM1.5G) offers 24.9 mA/cm² above the band gap of 1.62 eV, of which a film 500 nm thick on a mirror, with no reflection at its front, absorbs 2.0 by direct transitions. With only the radiative loss of a perfect absorber with that gap, a film's efficiency would be 2.3%.", "A weaker band lies below the main absorption, and the onset at 1 per μm may be either's.", "The remaining notes are on the crystal's structure and ground state.", "The lowest calculated mixture of competing phases rests on the fitted energy of Mn, with which that metal's compounds are usually off by 0.1 eV for each of its atoms, and seldom by over 0.3. Alloys and other metal-rich compounds of Mn are left out in r²SCAN+U, and one of them might lower the mixture."]}, "run_times": {"this_property": ["HSE06 single point with band energies, 2 runs (64 atoms, 8 k-points, bands at 4 k-points, spin-polarised): 59 to 65 s each on 32 vCPUs (AMD EPYC).", "PBEsol+U single point, 2 runs (64 atoms, 4 k-points, spin-polarised): 18 s each on 4 vCPUs (AMD EPYC).", "PBEsol+U search for the lowest filling of the orbitals (64 atoms, 4 k-points, spin-polarised, light settings): 2.2 min on 16 vCPUs (AMD EPYC).", "r²SCAN+U single point with independent-particle optics (64 atoms, 72 k-points, 36-point k-mesh for the optics, 434 bands, k·p interpolation between the k-points, spin-polarised): 3.7 min on 16 vCPUs (AMD EPYC).", "r²SCAN+U single point with independent-particle optics (64 atoms, 72 k-points, 1 k-point for the optics, 96 empty bands, spin-polarised): 2.1 min on 16 vCPUs (AMD EPYC).", "Together these used 3.3 vCPU-hours."]}}